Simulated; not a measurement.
{"material": "amorphous Sn₅₈Ga₂₅Zn₁₇ oxide", "family": "amorphous oxide semiconductors", "design": {"base": "Sn", "second": "Zn", "second_percent": 17, "third": "Ga", "third_percent": 25, "fourth": null, "fourth_percent": 0}, "nominal_atomic_percent": {"Ga": 9.24, "O": 63.03, "Sn": 21.44, "Zn": 6.28}, "method": "One cell of this glass, which learned potentials quenched from the melt and DFT then relaxed. One cell's values scatter about the glass's. Springs kept the hot anions from pairing. So fast a quench leaves more disorder than a real glass has, and the composition may really crystallise or unmix. VASP then calculated the cells in r²SCAN+rVV10 at one k-point, without spin. A cell counts as relaxed if no force is over 0.15 eV/Å. A learned potential proposes how the ions follow a strain or a field, and directions in which it slides are pinned. That can leave one cell's modulus a fifth too high. The moduli are Voigt's averages, an upper bound. Neighbours are counted within 1.32 times the cation's usual distance to its three nearest anions, and their means are over the cations. The mean bond length averages each kind of bond's median. The formation energy is from the elements' crystals and molecules, whose runs had their own cutoff and k-meshes, with no correction. The electrons' responses are plain r²SCAN's. ε∞ is from our DFT code, by perturbation theory on a 3×3×3 mesh, with the cells as VASP had relaxed them. The ions' part of κ is VASP's, with Born charges from a finite field at one k-point. The spectrum is VASP's, of independent electrons on a 3×3×3 mesh, with the empty bands raised by HSE06's shift. Tauc's line is fitted where α is 30,000 to 200,000 per cm, and no gap is given where it ends well below the cells' lowest transitions. The index is at 633 nm, from our DFT code's ε∞, with that spectrum's dispersion.", "check_against_measurements": {"summary": "Against measurements on dense films and bulk glasses of oxides and oxynitrides, this method's mean error, and its root-mean-square error in a change, were: density 1% low and 5% (45 cases); Young's modulus 18% low and 21% (29 cases); index 1% high and 3% (34 cases); dielectric constant κ 3% low and 37% (76 cases); Tauc gap 13% low and 23% (31 cases, and 1 with no value). Over amorphous materials of all sorts, they were 1% high and 2% for 50 bond lengths, and 1% high and 13% for 53 coordination numbers. No formation energy or thermal conductivity was compared. Those cases had ε∞ from VASP's finite field at one k-point, so the index and κ with our DFT code's ε∞ haven't been compared with measurements.", "properties": {"density": {"bar": "met", "least_change_taken_as_resolved": "12%"}, "Young's modulus": {"bar": "missed, with an error in a change of 21% (23% among films), against a bar of 11% and 64% for predicting no change", "least_change_taken_as_resolved": "26%"}, "refractive index": {"bar": "missed, with an error in a change of 4.1% among films, against a bar of 3.5% and 19% for predicting no change", "least_change_taken_as_resolved": "7%"}, "dielectric constant κ": {"bar": "missed, with an error in a change of 37% (45% among films), against a bar of 15% and 90% for predicting no change", "least_change_taken_as_resolved": "57%"}, "mean bond length": {"bar": "missed, with an error in a change of 2.7% among films, against a bar of 2% and 22% for predicting no change", "least_change_taken_as_resolved": "4%"}, "mean coordination number": {"bar": "missed, with an error in a change of 13% (15% among films), against a bar of 10% and 69% for predicting no change", "least_change_taken_as_resolved": "17%"}}}, "atoms_in_the_cell": {"Ga": 10, "O": 65, "Sn": 22, "Zn": 6}, "density_g_per_cm3": 6.224, "youngs_modulus_gpa": 129.948, "mean_coordination": 5.368, "mean_bond_length_angstrom": 2.014, "formation_energy_ev_per_atom": -1.802, "static_dielectric_constant": 13.236, "refractive_index": 2.09, "bulk_modulus_gpa": 117.754, "shear_modulus_gpa": 49.37, "electronic_dielectric_constant": 4.166, "hse06_gap_between_levels_at_gamma_ev": 2.284, "failures": [], "structure_from_the_learned_potential": {"cubic_cell_side_angstrom": 10.825, "positions_angstrom": {"Ga": [[7.509, 1.445, 1.445], [7.705, 3.71, 4.917], [1.416, 6.501, 5.35], [0.817, 4.9, 0.2], [2.27, 3.991, 8.186], [4.45, 1.086, 3.371], [6.564, 6.984, 1.301], [8.466, 9.498, 2.003], [5.236, 8.694, 3.075], [7.083, 8.23, 5.953]], "O": [[6.961, 8.546, 2.268], [1.27, 9.294, 8.023], [10.819, 2.12, 2.705], [10.489, 7.32, 7.89], [9.529, 10.525, 7.864], [7.475, 3.306, 1.089], [2.027, 8.176, 1.994], [2.414, 6.619, 6.934], [3.011, 10.514, 10.282], [6.113, 3.406, 4.185], [4.872, 5.157, 6.179], [1.48, 0.196, 4.535], [5.481, 1.845, 7.155], [1.544, 3.13, 0.401], [4.708, 4.171, 0.513], [4.037, 8.98, 6.399], [3.042, 7.353, 4.5], [8.295, 0.376, 2.901], [1.687, 5.33, 3.866], [8.457, 6.666, 0.745], [4.723, 7.186, 2.051], [3.705, 9.815, 3.5], [9.432, 9.264, 0.377], [9.211, 1.288, 0.543], [3.216, 1.146, 1.904], [0.135, 2.59, 5.175], [0.76, 1.365, 7.304], [7.033, 10.005, 6.363], [5.353, 9.979, 8.638], [6.939, 5.508, 2.341], [4.76, 9.669, 1.256], [5.03, 1.815, 10.401], [2.419, 3.716, 6.42], [2.461, 5.706, 0.775], [8.147, 2.085, 5.668], [5.541, 0.294, 4.657], [9.722, 10.75, 5.4], [10.743, 5.07, 1.952], [0.313, 0.602, 9.864], [8.508, 5.84, 8.744], [9.705, 3.764, 7.539], [8.024, 8.79, 9.128], [7.12, 0.042, 0.147], [1.249, 5.183, 9.141], [3.042, 0.346, 6.721], [5.89, 6.846, 10.39], [8.526, 1.743, 8.739], [9.766, 4.166, 10.684], [3.988, 4.624, 8.769], [4.085, 4.689, 3.108], [5.791, 7.827, 4.68], [8.837, 7.756, 6.064], [0.817, 10.646, 1.689], [7.737, 5.145, 6.042], [8.932, 4.105, 3.562], [6.605, 3.989, 8.821], [2.851, 2.26, 8.842], [10.67, 5.53, 5.423], [3.377, 7.462, 9.475], [0.306, 7.24, 10.492], [6.08, 7.274, 7.288], [3.451, 2.214, 4.451], [5.763, 1.769, 2.183], [0.836, 8.386, 5.393], [9.968, 9.116, 3.019]], "Sn": [[10.518, 0.216, 3.546], [9.642, 1.666, 6.899], [1.971, 1.892, 5.733], [8.548, 3.714, 9.189], [0.102, 4.046, 3.799], [0.336, 1.612, 0.767], [2.549, 9.444, 5.151], [4.942, 2.825, 8.731], [5.166, 10.767, 6.688], [8.751, 4.811, 1.609], [5.733, 3.877, 2.256], [4.368, 7.022, 6.084], [4.114, 5.865, 10.393], [10.258, 9.114, 6.687], [5.138, 10.691, 10.454], [2.776, 10.024, 1.541], [1.912, 0.333, 8.655], [9.217, 7.416, 9.882], [2.989, 6.327, 2.628], [1.568, 7.305, 8.724], [9.404, 5.798, 6.888], [8.914, 10.765, 9.792]], "Zn": [[6.362, 5.285, 7.413], [0.219, 8.477, 1.399], [3.429, 2.594, 0.602], [6.15, 8.211, 8.98], [4.245, 3.897, 4.933], [7.495, 0.45, 4.812]]}}, "structure_relaxed_by_dft": {"cubic_cell_side_angstrom": 10.815, "positions_angstrom": {"Ga": [[7.509, 1.452, 1.436], [7.687, 3.7, 4.919], [1.415, 6.489, 5.34], [0.804, 4.92, 0.196], [2.263, 3.995, 8.17], [4.441, 1.079, 3.361], [6.557, 6.986, 1.309], [8.464, 9.494, 1.992], [5.229, 8.71, 3.075], [7.076, 8.21, 5.945]], "O": [[6.957, 8.551, 2.273], [1.278, 9.283, 8.003], [0.002, 2.125, 2.705], [10.477, 7.311, 7.889], [9.539, 10.519, 7.859], [7.477, 3.318, 1.07], [2.032, 8.165, 1.985], [2.412, 6.605, 6.935], [3.012, 10.492, 10.269], [6.095, 3.384, 4.182], [4.866, 5.141, 6.185], [1.467, 0.196, 4.536], [5.454, 1.846, 7.133], [1.539, 3.144, 0.388], [4.717, 4.177, 0.508], [4.029, 8.962, 6.407], [3.04, 7.342, 4.493], [8.299, 0.385, 2.899], [1.696, 5.299, 3.861], [8.451, 6.668, 0.75], [4.715, 7.188, 2.039], [3.675, 9.814, 3.503], [9.433, 9.259, 0.365], [9.211, 1.293, 0.536], [3.201, 1.153, 1.884], [0.123, 2.586, 5.177], [0.766, 1.378, 7.306], [7.038, 9.989, 6.368], [5.355, 9.982, 8.628], [6.934, 5.505, 2.355], [4.762, 9.681, 1.274], [5.04, 1.821, 10.39], [2.412, 3.721, 6.396], [2.463, 5.702, 0.772], [8.132, 2.076, 5.678], [5.54, 0.266, 4.64], [9.71, 10.735, 5.389], [10.729, 5.095, 1.965], [0.323, 0.592, 9.862], [8.494, 5.828, 8.748], [9.703, 3.759, 7.552], [8.022, 8.789, 9.109], [7.12, 0.037, 0.142], [1.241, 5.19, 9.125], [3.04, 0.341, 6.705], [5.894, 6.845, 10.375], [8.518, 1.739, 8.736], [9.763, 4.168, 10.688], [3.983, 4.633, 8.766], [4.086, 4.688, 3.107], [5.779, 7.811, 4.671], [8.831, 7.734, 6.059], [0.814, 10.638, 1.691], [7.728, 5.144, 6.04], [8.923, 4.08, 3.557], [6.598, 3.964, 8.816], [2.849, 2.258, 8.828], [10.652, 5.52, 5.415], [3.374, 7.469, 9.471], [0.307, 7.213, 10.495], [6.069, 7.257, 7.285], [3.432, 2.21, 4.428], [5.762, 1.763, 2.174], [0.832, 8.376, 5.386], [9.966, 9.094, 3.015]], "Sn": [[10.506, 0.216, 3.534], [9.642, 1.673, 6.894], [1.968, 1.891, 5.724], [8.536, 3.702, 9.204], [0.101, 4.038, 3.796], [0.346, 1.618, 0.766], [2.54, 9.443, 5.166], [4.925, 2.823, 8.717], [5.17, 10.751, 6.675], [8.744, 4.821, 1.621], [5.731, 3.872, 2.254], [4.363, 7.005, 6.074], [4.117, 5.875, 10.39], [10.237, 9.101, 6.674], [5.134, 10.688, 10.449], [2.766, 10.016, 1.537], [1.912, 0.327, 8.647], [9.208, 7.41, 9.868], [2.988, 6.319, 2.624], [1.569, 7.302, 8.714], [9.396, 5.783, 6.892], [8.91, 10.757, 9.778]], "Zn": [[6.355, 5.276, 7.426], [0.217, 8.45, 1.403], [3.424, 2.62, 0.607], [6.147, 8.211, 8.967], [4.239, 3.882, 4.94], [7.498, 0.438, 4.808]]}}, "run_times": ["r²SCAN response to a field in our DFT code, 4 runs (97 to 103 atoms): 28 to 31 s each on one H100."]}